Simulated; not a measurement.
{"formula": "AgGaGeSe4", "space_group": "I-4", "property": "Raman spectrum", "method": {"name": "harmonic modes at Γ, from force constants by displacements in r²SCAN+rVV10, and Born charges and Raman tensors by perturbation theory in r²SCAN, with Placzek's formula for a powder's areas at 532 nm and 300 K, off resonance", "program": "The DFT code, with our own scripts for the modes, their symmetries and their areas", "known_error": "In our tests on 40 insulators, half of 110 measured Raman lines were met within 1.4%, and nine in ten within 7%; the line of largest area was the one that is measured strongest in 8 of 10 crystals (whose spectra we took from memory), and no efficiency was set against a measured one."}, "notes": ["Strongest means of largest area. Widths aren't calculated, and a narrow line may stand taller.", "Only a few kinds of bond are examined in naming a mode's motion, so it may also stretch others.", "Stability away from Γ wasn't calculated.", "The remaining notes are on the crystal's structure and ground state.", "r²SCAN+rVV10 puts Cu's and Ag's filled d levels too high, so such a compound's gap is typically 0.6 to 1.1 eV too narrow, and can close."], "caution": "Some of these results are doubtful; see the notes after them.", "values": {"lines_allowed_by_symmetry": 13, "strongest_line_cm-1": 178, "strongest_line_percent_of_area": 29, "strongest_line_efficiency_1e-9_per_cm_per_sr": 4900, "total_efficiency_1e-9_per_cm_per_sr": 17000, "lines": [{"frequency_cm-1": 49, "symmetry": "E", "area_percent_of_strongest": null, "kinetic_energy_and_motion": "Ag 46%, Se 44%"}, {"frequency_cm-1": 68, "symmetry": "B", "area_percent_of_strongest": 2, "kinetic_energy_and_motion": "Ag 61%, Se 19%"}, {"frequency_cm-1": 106, "symmetry": "E", "area_percent_of_strongest": 59, "kinetic_energy_and_motion": "Se 54%, Ge 28%, Ga 15%"}, {"frequency_cm-1": 121, "symmetry": "B", "area_percent_of_strongest": 4, "kinetic_energy_and_motion": "Se 60%, Ga 35%"}, {"frequency_cm-1": 134, "symmetry": "A", "area_percent_of_strongest": 51, "kinetic_energy_and_motion": "Se 100%"}, {"frequency_cm-1": 149, "symmetry": "E", "area_percent_of_strongest": 15, "kinetic_energy_and_motion": "Se 62%, Ag 33%"}, {"frequency_cm-1": 167, "symmetry": "B", "area_percent_of_strongest": 22, "kinetic_energy_and_motion": "Se 68%, Ag 16%"}, {"frequency_cm-1": 178, "symmetry": "A", "area_percent_of_strongest": 100, "kinetic_energy_and_motion": "Se 100%"}, {"frequency_cm-1": 208, "symmetry": "A", "area_percent_of_strongest": 72, "kinetic_energy_and_motion": "Se 100%"}, {"frequency_cm-1": 210, "symmetry": "B", "area_percent_of_strongest": 2, "kinetic_energy_and_motion": "Se 58%, Ga 42%; stretches Ga–Se"}, {"frequency_cm-1": 245, "symmetry": "E", "area_percent_of_strongest": 8, "kinetic_energy_and_motion": "Ga 50%, Se 46%; stretches Ga–Se"}, {"frequency_cm-1": 268, "symmetry": "E", "area_percent_of_strongest": 6, "kinetic_energy_and_motion": "Ge 54%, Se 38%; stretches Ge–Se"}, {"frequency_cm-1": 280, "symmetry": "B", "area_percent_of_strongest": 3, "kinetic_energy_and_motion": "Ge 59%, Se 39%; stretches Ge–Se"}], "optical_modes_by_where_symmetry_allows_them": {"Raman": "3A", "Raman and infrared": "5B + 5E"}, "mean_electronic_permittivity": 7.71}, "structure": {"cell": {"a": 5.765, "c": 10.458}, "sites": [["Ag", "2a", 0, 0, 0], ["Ga", "2c", 0, 0.5, 0.25], ["Ge", "2b", 0, 0, 0.5], ["Se", "8g", 0.2207, 0.2409, 0.6383]], "relaxed_in": "r²SCAN+rVV10", "starting_structure": "a calculated one, made by putting other elements into a structure from the Materials Project or the Crystallography Open Database and relaxing it with the learned potential PET-OMat"}, "ground_state": {"method": "r²SCAN+rVV10", "program": "dft", "energy_above_hull_meV_per_atom": 0, "magnetic_order": "none"}, "notes_on_the_results": {"notes": ["Its lines under 50 cm⁻¹ aren't counted among the strongest, in the shares or in the efficiencies. They lie close to the laser's own line, and their areas go nearly as the inverse square of an unsure frequency. As calculated, and in percent of the strongest line above 50 cm⁻¹, the area is 59 at 49 cm⁻¹.", "The line at 208 cm⁻¹ is 72% as strong as the strongest, so the calculation's error could make them change places.", "In the vibration at 178 cm⁻¹, with the largest move of an atom taken as 0.1 Å, the first-order changes of length include +0.03 Å for Ge–Se (2.37 Å long), +0.06 Å for Ga–Se (2.43 Å long) and −0.08 Å for Ag–Se (2.63 Å long).", "With a least direct gap of only 1.67 eV in r²SCAN+rVV10, the Raman strengths are rough, and in our test a gap of 1.2 eV gave ZnO the wrong strongest line. They grow fast as a gap narrows, so any error in the gap shows in them, and a laser of 2.33 eV that is near the real gap, or above it, gives other strengths, by resonance.", "Polar modes are given at their transverse frequencies, with only the Raman area that is scattered within about 15 cm⁻¹ of those. Their longitudinal and oblique waves scatter at other frequencies, up to 291 cm⁻¹, and are left out of the lines, the total and the shares."]}, "run_times": {"this_property": ["r²SCAN+rVV10 finite-difference Γ-point phonons with their ground state (7 atoms, 5×5×5 k-mesh): 55 s on 16 vCPUs (AMD EPYC).", "r²SCAN DFPT permittivity and Born charges with their ground state (7 atoms, 5×5×5 k-mesh, further k-points of its own for the field's response): 25 s on 16 vCPUs (AMD EPYC).", "r²SCAN DFPT Raman tensors and χ⁽²⁾ with their ground state (7 atoms, 4×4×4 k-mesh, 7×7×7 k-mesh for the density and further k-points of its own for the field's response): 4.4 min on 16 vCPUs (AMD EPYC).", "Together these used 91 vCPU-minutes."]}}